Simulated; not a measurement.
{"formula": "C18H14CuN8", "space_group": "P-1", "property": "lattice thermal conductivity", "of": {"temperature_K": 300}, "method": {"name": "the phonons' Boltzmann equation with three-phonon, four-phonon and isotope scattering but none by spins, and wave-like tunnelling between branches, on forces from r²SCAN+rVV10", "program": "The DFT code, phono3py 4.13 and FourPhonon 1.3, with our own scripts for the force constants", "known_error": "In our tests near 300 K, some in PBEsol, crystals that were too anharmonic for this method or had imaginary modes came out at 0.3 to 4 times the measured value."}, "notes": ["The forces are those of the ferromagnetic state that was calculated, at 0 K. Heat that the spins carry is left out, and so is their scattering of phonons. That scattering would lower the lattice's part, above all where the spins are disordered. In our test at 300 K, MnF₂, MnO and MnTe, and NiO and Fe₂O₃ with a U, came out at 0.7 to 1.4 times their measured conductivities, but Cr₂O₃ at 3.4 times.", "An element's sites are numbered in the order in which the structure lists them.", "Wavevectors q are in the reciprocal axes of the conventional cell.", "The remaining notes are on the crystal's structure and ground state.", "Without a U, the gap in r²SCAN+rVV10 of a compound with moments on an open d shell can be several times too narrow.", "r²SCAN+rVV10 can choose the wrong magnetic order, or give one to a crystal that really has none."], "caution": "Some of these results are doubtful; see the notes after them.", "values": {"conductivity_W_per_m_K": null}, "structure": {"cell": {"a": 6.805, "b": 7.316, "c": 9.614, "alpha": 106.85, "beta": 105.08, "gamma": 95.49}, "sites": [["Cu", "1a", 0, 0, 0], ["C", "2i", 0.1962, 0.6362, 0.8927], ["C", "2i", 0.2005, 0.1882, 0.3321], ["C", "2i", 0.2349, 0.3255, 0.8718], ["C", "2i", 0.2729, 0.726, 0.3841], ["C", "2i", 0.2785, 0.6219, 0.2465], ["C", "2i", 0.3543, 0.2497, 0.4703], ["C", "2i", 0.4268, 0.074, 0.2021], ["C", "2i", 0.411, 0.8693, 0.6642], ["C", "2i", 0.4437, 0.7793, 0.5249], ["N", "2i", 0.1303, 0.7779, 0.9298], ["N", "2i", 0.206, 0.1734, 0.8873], ["N", "2i", 0.2343, 0.1007, 0.1992], ["N", "2i", 0.277, 0.4873, 0.8454], ["H", "2i", 0.0433, 0.2084, 0.3247], ["H", "2i", 0.1318, 0.7786, 0.3957], ["H", "2i", 0.1455, 0.5932, 0.1476], ["H", "2i", 0.3159, 0.3185, 0.5734], ["H", "2i", 0.2607, 0.9011, 0.6703], ["H", "2i", 0.45, 0.0019, 0.0941], ["H", "2i", 0.4128, 0.5624, 0.227]], "relaxed_in": "r²SCAN+rVV10", "starting_structure": "a measured one from the Crystallography Open Database"}, "ground_state": {"method": "r²SCAN+rVV10", "program": "dft", "energy_above_hull_meV_per_atom": 297, "magnetic_order": "ferromagnetic", "kind_of_order_is_decided_in_this_method": false}, "notes_on_the_results": {"notes": ["Those differ slightly, which adds to the error of any difference between the runs, and can by itself fail a check.", "The conductivity isn't settled, since the calculation gives its phonons a mean width of 67.2% of their frequencies, counting none as over 100%, which is too wide for the method, whose limit is 8%. That width may be the method's error, since the crystal has stiff bonds, with phonons up to 3238 cm⁻¹, and where such bonds swing, as in a molecular ion, this method can overstate four-phonon scattering. Without four-phonon scattering, whose calculated rates are unsure once they are so high, the mean width would be 6.7%. The fitted force constants give no imaginary phonon.", "Much of the heat would pass by tunnelling between modes, which this method overestimates in a crystal of weakly bound layers, chains or molecules. The solution itself came to 3.80 W/(m K), as a mean over directions. That and the figures below may be far off, and count as no values. In our tests, crystals that were too anharmonic mostly came out at 0.4 to 0.9 times their measured conductivities, but CuI at 4 times. The force constants were fitted to the forces in 140 randomly displaced supercells, with Born charges found by perturbation theory with PBEsol+U, on the crystal as relaxed in that, with a U of 7 eV on Cu.", "By direction, the solution came to 5.78 W/(m K) along a, 2.36 along b and 3.36 along c, and its principal values are 1.38, 3.37 and 6.66. The lowest lies 26° from b. The lowest isn't settled, since much of it is tunnelling between modes, which this method overestimates across weakly bound layers or chains. The middle principal value, 3.37, may be too high, since 99% of it is tunnelling between modes, which this method overestimates across weakly bound chains or molecules.", "The heat capacity is 1.65 MJ/(m³ K). In displacements as large as classical thermal motion's, the cubic forces are 14% of the harmonic ones. The strongest bonds set that figure, which says little of a loosely held atom. Over all the modes, most of which carry little heat, the phonons' widths are on average 67.2% of their frequencies, and would be 6.7% without four-phonon scattering. Four-phonon collisions make 83% of the scattering of those that carry the heat.", "Half of the heat is carried by phonons below 29 cm⁻¹, and nine tenths below 229, in a spectrum that reaches 3238 and whose widest gap runs from 2323 to 3117. Half is carried by free paths of over 0.33 nm, in modes that hold 0.48% of the heat capacity. Half is carried by phonons that are faster than 1.7 km/s, and half by those that live longer than 0.29 ps. These medians follow whichever modes still carry the heat, so more scattering can raise them.", "By frequency, in steps of 100 cm⁻¹ from zero, the shares of the heat are 77, 10, 6, 1, 0 and 1%, with 5% above 600. By branch, counted from the lowest at each wavevector, the first 6 carry 22, 42, 6, 1, 2 and 1%, and the other 117 together 26%.", "These are the 8 modes with the largest shares of the heat on this mesh of 125 wavevectors, each with its number of equivalent wavevectors, its frequency, speed and lifetime, and their joint share: branch 2 at q = (0, 1/5, −1/5), ×2, 18 cm⁻¹, 3.1 km/s, 0.55 ps, 11.7%; branch 2 at q = (0, 1/5, 0), ×2, 18 cm⁻¹, 2.1 km/s, 0.78 ps, 7.4%; branch 2 at q = (0, 0, 1/5), ×2, 18 cm⁻¹, 3.4 km/s, 0.38 ps, 7.2%; branch 1 at q = (0, 1/5, −1/5), ×2, 14 cm⁻¹, 1.5 km/s, 1.4 ps, 6.9%; branch 2 at q = (1/5, 0, −2/5), ×2, 30 cm⁻¹, 2.9 km/s, 0.38 ps, 5.3%; branch 1 at q = (1/5, 1/5, −1/5), ×2, 18 cm⁻¹, 2.5 km/s, 0.26 ps, 3.0%; branch 2 at q = (1/5, 0, 0), ×2, 22 cm⁻¹, 3.3 km/s, 0.07 ps, 1.9%; branch 3 at q = (0, 1/5, −1/5), ×2, 38 cm⁻¹, 3.2 km/s, 0.08 ps, 1.8%. The modes nearest Γ also stand for the longer waves that the mesh misses, so their shares, and those of the lowest frequencies, depend on the mesh. The four-phonon rates are sampled at random, so the lifetime and share of a mode that is scattered mostly that way can be far off.", "It would be 6% higher without four-phonon scattering, the same with one isotope of each element, and the same by relaxation times. Tunnelling between modes gives 100% of it, or 3.8 W/(m K), which is left out of the shares of the heat above. In grains of 100 nm, whose walls scatter every phonon, it is 3.80 W/(m K), or 100% as much. That includes 3.8 W/(m K) of tunnelling, which was calculated again with the walls' scattering added to the modes' widths. Of the heat in those grains, tunnelling aside, half is carried below 29 cm⁻¹ and nine tenths below 230, and the lowest three branches carry 69%. Tunnelling isn't calculated again for the mean values without four-phonon scattering and with one isotope of each element, but is held at 3.8 W/(m K).", "By the fitted force constants, the lowest optical mode at Γ is 52 cm⁻¹, with 65% of its kinetic energy on C (18% on C5 and 12% on C4) and 27% on N (22% on N4); and the lowest mode of the waves that double the cell, at q = (0, 0, 1/2), is 14 cm⁻¹, moving the atoms mostly along b, with 36% of its kinetic energy on C, 35% on N and 25% on Cu. Under 40 cm⁻¹ the fit can be off by tens of cm⁻¹, and can hide a weak instability. A mode can be low because its atoms are heavy, so these shares needn't show which atom is held most loosely.", "At 300 K its phonons are strongly damped. Heat then also shifts their frequencies, which is left out, and can change the value by a third or more. The widths and the four-phonon share may be too high, and the conductivity too low, since the crystal has stiff bonds, with phonons up to 3238 cm⁻¹, and where such bonds swing, as in a molecular ion, this method can overstate four-phonon scattering. Hydrogen's zero-point motion is large, and its effect on the force constants is left out. In our test, r²SCAN gave LiH 1.5 times its measured conductivity, and NaH 3 times a pressed pellet's.", "In its harmonic spectrum, by frozen waves, a mode at Γ or on the zone's boundary is too soft, beside the calculation's noise, to be sure of its frequency or that it's real.", "The remaining notes are on the crystal's structure and ground state.", "Its volume ends 8% smaller and its cell's a ends 6% shorter than in the measured structure from which it began. The calculation leaves out thermal and zero-point expansion.", "The magnetic order is undecided, since the lowest states are too close to rank with confidence."]}, "run_times": {"this_property": ["Drawing of randomly displaced supercells: 12 s on 4 vCPUs (AMD EPYC).", "r²SCAN+rVV10 single point, 95 runs (spin-polarised): from 19 s (123 atoms, 4 k-points) to 5.0 min (205 atoms, 12 k-points) on 16 vCPUs (Intel Xeon), summing to 97 min.", "r²SCAN+rVV10 single point, 51 runs (spin-polarised): from 2.6 min (123 atoms, 2×2×2 k-mesh) to 17 min (205 atoms, 2×2×2 k-mesh) on 16 vCPUs (Intel Xeon), summing to 5.8 h.", "PBEsol+U single point, 2 runs (41 atoms, 30 k-points, spin-polarised): 15 to 30 s each on 16 vCPUs (Intel Xeon).", "PBEsol+U search for the lowest filling of the orbitals (41 atoms, 8 k-points, spin-polarised, light settings): 24 s on 4 vCPUs (Intel Xeon).", "PBEsol+U relaxation, 3 runs (41 atoms, spin-polarised): from 19 s (3×3×3 k-mesh, 2 steps) to 77 s (30 k-points, 20 steps) on 16 vCPUs (Intel Xeon), summing to 2.5 min.", "PBEsol+U single point with band energies, 2 runs (41 atoms, 96 k-points, spin-polarised): 57 s (bands at 109 k-points) and 57 s (bands at 83 k-points) on 16 vCPUs (Intel Xeon).", "PBEsol+U DFPT permittivity and Born charges with their ground state (41 atoms, 36 k-points, further k-points of its own for the field's response, spin-polarised): 2.0 min on 16 vCPUs (Intel Xeon).", "phono3py and FourPhonon, phonon Boltzmann transport with three-phonon scattering and randomly sampled four-phonon processes, after a fit of force constants to given forces (41 atoms, 125 three-phonon q-points): 55 min on 16 vCPUs (Intel Xeon).", "Together these used 135 vCPU-hours."]}}